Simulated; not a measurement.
{"formula": "Ti7P4", "space_group": "C2/m", "property": "magnetic ground state among collinear orders", "method": {"name": "r²SCAN", "program": "dft", "known_error": "On metals with no moment on V to Ni or in an f shell in our tests, it told rightly whether a magnet has a net moment or is an antiferromagnet in 4 of 7, gave moments to 7 of 18 that have no magnetic order, and made weak magnets' moments several times too large. Its competing phases and elements may have used one too. Put on one zero, their energies agreed within 0.13 meV per atom in nine of ten, but about one magnetic run in fifty ended in another state."}, "notes": ["The moments are spins alone, and a site's is that within a sphere whose radius is about 0.4 of its atom's shortest bond.", "A label such as Ti1 counts that element's sites, in the structure's order.", "The polarisation is averaged over about 0.1 eV."], "caution": "Some of these results are doubtful; see the notes after them.", "structure": {"cell": {"a": 14.6, "b": 3.398, "c": 13.604, "beta": 104.76}, "sites": [["Ti", "2a", 0, 0, 0], ["Ti", "2d", 0, 0.5, 0.5], ["Ti", "4i", 0.0036, 0, 0.6631], ["Ti", "4i", 0.179, 0, 0.5416], ["Ti", "4i", 0.1964, 0, 0.3075], ["Ti", "4i", 0.2054, 0, 0.7941], ["Ti", "4i", 0.3396, 0, 0.0317], ["Ti", "4i", 0.4293, 0, 0.8301], ["P", "4i", 0.0616, 0, 0.8498], ["P", "4i", 0.1782, 0, 0.1097], ["P", "4i", 0.3697, 0, 0.3426], ["P", "4i", 0.3728, 0, 0.6042]], "relaxed_in": "r²SCAN", "starting_structure": "a calculated one from the Materials Project"}, "values": {"magnetic_order": "ferromagnetic", "kind_of_order_is_decided_in_this_method": false, "net_moment_μB_per_formula_unit": 0.39, "magnetisation_T": 0.028, "site_moments_μB": {"Ti1": 0.06, "Ti5": 0.03, "Ti6": 0.07, "Ti8": 0.12}, "spin_polarisation_at_fermi_level_percent": 9, "list_of_orders": [{"order": "parallel spins", "energy_meV_per_magnetic_atom": 0}, {"order": "no moments", "energy_meV_per_magnetic_atom": 0.9}]}, "ground_state": {"method": "r²SCAN", "program": "dft", "energy_above_hull_meV_per_atom": 0}, "notes_on_the_results": {"notes": ["By their coarse meshes of k-points, the list's energies can be several meV off.", "The magnetic order is undecided, since the lowest states are too close to rank with confidence. One of them has no moments, and the values are for another. DFT often gives a metal weak moments that the real one lacks, so this one's may not be real.", "This is the lowest state found from seven collinear starts. The list's distances and energies, per magnetic atom, are from rougher runs with fewer k-points, on the structure relaxed from parallel spins. With the two compared states relaxed and with the full k-points, the best other state lies 0.8 meV per magnetic atom higher. The atoms that count as magnetic here are 2/7 of the Ti."]}}